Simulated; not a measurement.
{"series": "Ions by the loss of OMe from MCl3(OMe), in the gas", "what_changes": "the central atom, M", "about": "These values are gathered from the members' own records, and the series may have further members that aren't given here. A pair of members is compared in the methods that have both. The methods disagree on it if two put it in opposite orders, each by more than any stated margin, and it's otherwise too close to tell if one is within that margin. Signs are counted likewise. A percentage is null where the mean size is within the margin. Agreement between methods doesn't show that they're right.", "quantities": [{"quantity": "the threshold at 0 K of dissociative attachment, with the electron on what is lost, in eV", "methods_and_checks": ["A threshold is the least energy that an electron has to bring for the parts at rest, with no barrier or resonance calculated, and a negative one means that the step gives out energy. Single points in PySCF, in a triple-zeta basis with diffuse functions (quadruple zeta for CCSD(T)), on ωB97X-D3(BJ) structures, with a shared spin–orbit shift and, unless the value is vertical, zero-point energy. A member may never have been made. Each ion has the lowest form that any start reached. Other isomers weren't searched for, and may lie lower. Thresholds of attachment aren't checked against measurements."], "members": [{"member": "e⁻ + TiCl3(OMe) → TiCl3 + OCH3⁻", "note": "ωB97M-V is 0.42 eV from CCSD(T) for this value, so the main value is unsure.", "ωB97M-V": 2.35, "PBE0-D3(BJ)": 2.5, "r²SCAN-D4": 2.77, "B2GP-PLYP-D3(BJ)": 2.79, "CCSD(T)": 2.77}, {"member": "e⁻ + ZrCl3(OMe) → ZrCl3 + OCH3⁻", "ωB97M-V": 3.48, "PBE0-D3(BJ)": 3.45, "r²SCAN-D4": 3.44, "B2GP-PLYP-D3(BJ)": 3.61, "CCSD(T)": 3.58}, {"member": "e⁻ + HfCl3(OMe) → HfCl3 + OCH3⁻", "ωB97M-V": 3.88, "PBE0-D3(BJ)": 3.8, "r²SCAN-D4": 3.8, "B2GP-PLYP-D3(BJ)": 3.98, "CCSD(T)": 3.91}, {"member": "e⁻ + TaCl3(OMe) → TaCl3 + OCH3⁻", "note": "The methods disagree on the spin of TaCl3: the triplet is lower in PBE0-D3(BJ), by up to 0.03 eV. The relaxed TaCl3 is taken as the singlet in every method. In ωB97M-V, TaCl3 is a mixture of spins (⟨S²⟩ is 0.43, against 0.00 for a pure singlet), and no energy is corrected for that.", "ωB97M-V": 2.93, "PBE0-D3(BJ)": 3.05, "r²SCAN-D4": 3.03, "B2GP-PLYP-D3(BJ)": 3.13, "CCSD(T)": 2.98}, {"member": "e⁻ + MoCl3(OMe) → MoCl3 + OCH3⁻", "ωB97M-V": 1.72, "PBE0-D3(BJ)": 1.78, "r²SCAN-D4": 1.93, "B2GP-PLYP-D3(BJ)": 1.94, "CCSD(T)": 1.81}, {"member": "e⁻ + SiCl3(OMe) → SiCl3 + OCH3⁻", "ωB97M-V": 3.57, "PBE0-D3(BJ)": 3.33, "r²SCAN-D4": 3.27, "B2GP-PLYP-D3(BJ)": 3.51, "CCSD(T)": 3.59}, {"member": "e⁻ + GeCl3(OMe) → GeCl3 + OCH3⁻", "ωB97M-V": 2.11, "PBE0-D3(BJ)": 2.02, "r²SCAN-D4": 1.96, "B2GP-PLYP-D3(BJ)": 2.2, "CCSD(T)": 2.28}, {"member": "e⁻ + SnCl3(OMe) → SnCl3 + OCH3⁻", "ωB97M-V": 1.55, "PBE0-D3(BJ)": 1.44, "r²SCAN-D4": 1.39, "B2GP-PLYP-D3(BJ)": 1.57, "CCSD(T)": 1.68}], "agreement": {"margin": 0.05, "all methods": {"on_each_member's_sign": {"agree": 8, "disagree": 0}, "on_each_pair's_order": {"agree": 26, "disagree": 1, "too_close_to_tell": 1}}, "PBE0-D3(BJ) against ωB97M-V": {"on_each_member's_sign": {"agree": 8, "disagree": 0}, "on_each_pair's_order": {"agree": 27, "disagree": 1}, "mean_difference": -0.0275, "mean_absolute_difference_as_percent_of_the_mean_size": 4.1, "mean_absolute_difference_in_changes_between_members_as_percent_of_their_mean_size": 14.5}, "r²SCAN-D4 against ωB97M-V": {"on_each_member's_sign": {"agree": 8, "disagree": 0}, "on_each_pair's_order": {"agree": 26, "disagree": 1, "too_close_to_tell": 1}, "mean_difference": 0.0, "mean_absolute_difference_as_percent_of_the_mean_size": 6.8, "mean_absolute_difference_in_changes_between_members_as_percent_of_their_mean_size": 25.4}, "B2GP-PLYP-D3(BJ) against ωB97M-V": {"on_each_member's_sign": {"agree": 8, "disagree": 0}, "on_each_pair's_order": {"agree": 27, "disagree": 1}, "mean_difference": 0.142, "mean_absolute_difference_as_percent_of_the_mean_size": 5.8, "mean_absolute_difference_in_changes_between_members_as_percent_of_their_mean_size": 16.1}, "CCSD(T) against ωB97M-V": {"on_each_member's_sign": {"agree": 8, "disagree": 0}, "on_each_pair's_order": {"agree": 27, "disagree": 0, "too_close_to_tell": 1}, "mean_difference": 0.126, "mean_absolute_difference_as_percent_of_the_mean_size": 4.7, "mean_absolute_difference_in_changes_between_members_as_percent_of_their_mean_size": 12.4}}}, {"quantity": "the threshold at 0 K of dissociative ionisation, in eV", "methods_and_checks": ["A threshold is the least energy that an electron has to bring for the parts at rest, with no barrier or resonance calculated, and a negative one means that the step gives out energy. Single points in PySCF, in a triple-zeta basis with diffuse functions (quadruple zeta for CCSD(T)), on ωB97X-D3(BJ) structures, with a shared spin–orbit shift and, unless the value is vertical, zero-point energy. A member may never have been made. Each ion has the lowest form that any start reached. Other isomers weren't searched for, and may lie lower. The check that follows covers only the members that are marked as within it. On 16 measured thresholds of dissociative ionisation (of halomethanes, three hydrides and three carbonyls), ωB97M-V is off by a mean of 0.25 eV (2.1%), which passes the limit of 3% that was set beforehand, as do its trends."], "members": [{"member": "e⁻ + TiCl3(OMe) → TiCl3⁺ + OCH3 + 2 e⁻", "ωB97M-V": 12.99, "PBE0-D3(BJ)": 12.85, "r²SCAN-D4": 12.83, "B2GP-PLYP-D3(BJ)": 13.04, "CCSD(T)": 13.17}, {"member": "e⁻ + ZrCl3(OMe) → ZrCl3⁺ + OCH3 + 2 e⁻", "ωB97M-V": 12.83, "PBE0-D3(BJ)": 12.63, "r²SCAN-D4": 12.6, "B2GP-PLYP-D3(BJ)": 12.94, "CCSD(T)": 13.0}, {"member": "e⁻ + HfCl3(OMe) → HfCl3⁺ + OCH3 + 2 e⁻", "ωB97M-V": 13.12, "PBE0-D3(BJ)": 12.93, "r²SCAN-D4": 12.96, "B2GP-PLYP-D3(BJ)": 13.23, "CCSD(T)": 13.25}, {"member": "e⁻ + TaCl3(OMe) → TaCl3⁺ + OCH3 + 2 e⁻", "ωB97M-V": 12.08, "PBE0-D3(BJ)": 11.94, "r²SCAN-D4": 11.91, "B2GP-PLYP-D3(BJ)": 12.13, "CCSD(T)": 12.11}, {"member": "e⁻ + MoCl3(OMe) → MoCl3⁺ + OCH3 + 2 e⁻", "ωB97M-V": 12.29, "PBE0-D3(BJ)": 12.13, "r²SCAN-D4": 12.09, "B2GP-PLYP-D3(BJ)": 12.3, "CCSD(T)": 12.33}, {"member": "e⁻ + SiCl3(OMe) → SiCl3⁺ + OCH3 + 2 e⁻", "ωB97M-V": 12.78, "PBE0-D3(BJ)": 12.66, "r²SCAN-D4": 12.64, "B2GP-PLYP-D3(BJ)": 12.85, "CCSD(T)": 12.96}, {"member": "e⁻ + GeCl3(OMe) → GeCl3⁺ + OCH3 + 2 e⁻", "ωB97M-V": 12.06, "PBE0-D3(BJ)": 11.93, "r²SCAN-D4": 11.94, "B2GP-PLYP-D3(BJ)": 12.16, "CCSD(T)": 12.26}, {"member": "e⁻ + SnCl3(OMe) → SnCl3⁺ + OCH3 + 2 e⁻", "ωB97M-V": 11.68, "PBE0-D3(BJ)": 11.52, "r²SCAN-D4": 11.56, "B2GP-PLYP-D3(BJ)": 11.75, "CCSD(T)": 11.86}], "agreement": {"margin": 0.05, "all methods": {"on_each_member's_sign": {"agree": 8, "disagree": 0}, "on_each_pair's_order": {"agree": 26, "disagree": 0, "too_close_to_tell": 2}}, "PBE0-D3(BJ) against ωB97M-V": {"on_each_member's_sign": {"agree": 8, "disagree": 0}, "on_each_pair's_order": {"agree": 26, "disagree": 0, "too_close_to_tell": 2}, "mean_difference": -0.155, "mean_absolute_difference_as_percent_of_the_mean_size": 1.2, "mean_absolute_difference_in_changes_between_members_as_percent_of_their_mean_size": 5.4}, "r²SCAN-D4 against ωB97M-V": {"on_each_member's_sign": {"agree": 8, "disagree": 0}, "on_each_pair's_order": {"agree": 26, "disagree": 0, "too_close_to_tell": 2}, "mean_difference": -0.162, "mean_absolute_difference_as_percent_of_the_mean_size": 1.3, "mean_absolute_difference_in_changes_between_members_as_percent_of_their_mean_size": 7.2}, "B2GP-PLYP-D3(BJ) against ωB97M-V": {"on_each_member's_sign": {"agree": 8, "disagree": 0}, "on_each_pair's_order": {"agree": 26, "disagree": 0, "too_close_to_tell": 2}, "mean_difference": 0.0713, "mean_absolute_difference_as_percent_of_the_mean_size": 0.6, "mean_absolute_difference_in_changes_between_members_as_percent_of_their_mean_size": 6.6}, "CCSD(T) against ωB97M-V": {"on_each_member's_sign": {"agree": 8, "disagree": 0}, "on_each_pair's_order": {"agree": 26, "disagree": 0, "too_close_to_tell": 2}, "mean_difference": 0.139, "mean_absolute_difference_as_percent_of_the_mean_size": 1.1, "mean_absolute_difference_in_changes_between_members_as_percent_of_their_mean_size": 11.7}}}, {"quantity": "the threshold at 0 K of dissociative attachment, with the electron on what remains, in eV", "methods_and_checks": ["A threshold is the least energy that an electron has to bring for the parts at rest, with no barrier or resonance calculated, and a negative one means that the step gives out energy. Single points in PySCF, in a triple-zeta basis with diffuse functions (quadruple zeta for CCSD(T)), on ωB97X-D3(BJ) structures, with a shared spin–orbit shift and, unless the value is vertical, zero-point energy. A member may never have been made. Each ion has the lowest form that any start reached. Other isomers weren't searched for, and may lie lower. Thresholds of attachment aren't checked against measurements."], "members": [{"member": "e⁻ + TiCl3(OMe) → TiCl3⁻ + OCH3", "note": "ωB97M-V is 0.72 eV from CCSD(T) for this value, so the main value is unsure. CCSD(T) is unsure, since its triples move it by 0.97 eV for this value.", "ωB97M-V": 1.63, "PBE0-D3(BJ)": 1.84, "r²SCAN-D4": 2.32, "B2GP-PLYP-D3(BJ)": 2.29, "CCSD(T)": 2.36}, {"member": "e⁻ + ZrCl3(OMe) → ZrCl3⁻ + OCH3", "note": "The methods disagree on the spin of ZrCl3⁻: the triplet is lower in PBE0-D3(BJ), by up to 0.02 eV. The relaxed ZrCl3⁻ is taken as the singlet in every method. In the reference determinant of B2GP-PLYP-D3(BJ), ZrCl3⁻ is a mixture of spins (⟨S²⟩ is 0.62, against 0.00 for a pure singlet), which makes B2GP-PLYP-D3(BJ) less sure.", "ωB97M-V": 3.52, "PBE0-D3(BJ)": 3.53, "r²SCAN-D4": 3.54, "B2GP-PLYP-D3(BJ)": 3.81, "CCSD(T)": 3.67}, {"member": "e⁻ + HfCl3(OMe) → HfCl3⁻ + OCH3", "ωB97M-V": 4.0, "PBE0-D3(BJ)": 3.98, "r²SCAN-D4": 4.08, "B2GP-PLYP-D3(BJ)": 4.15, "CCSD(T)": 4.0}, {"member": "e⁻ + TaCl3(OMe) → TaCl3⁻ + OCH3", "note": "The doublet of TaCl3⁻ lies too close to its quartet to be sure of its spin.", "ωB97M-V": 3.12, "PBE0-D3(BJ)": 3.01, "r²SCAN-D4": 3.14, "B2GP-PLYP-D3(BJ)": 3.39, "CCSD(T)": 3.21}, {"member": "e⁻ + MoCl3(OMe) → MoCl3⁻ + OCH3", "ωB97M-V": 0.66, "PBE0-D3(BJ)": 0.76, "r²SCAN-D4": 1.01, "B2GP-PLYP-D3(BJ)": 1.04, "CCSD(T)": 0.87}, {"member": "e⁻ + SiCl3(OMe) → SiCl3⁻ + OCH3", "ωB97M-V": 2.0, "PBE0-D3(BJ)": 1.91, "r²SCAN-D4": 1.97, "B2GP-PLYP-D3(BJ)": 2.17, "CCSD(T)": 2.21}, {"member": "e⁻ + GeCl3(OMe) → GeCl3⁻ + OCH3", "ωB97M-V": -0.3, "PBE0-D3(BJ)": -0.34, "r²SCAN-D4": -0.37, "B2GP-PLYP-D3(BJ)": -0.11, "CCSD(T)": -0.03}, {"member": "e⁻ + SnCl3(OMe) → SnCl3⁻ + OCH3", "ωB97M-V": -1.08, "PBE0-D3(BJ)": -1.17, "r²SCAN-D4": -1.19, "B2GP-PLYP-D3(BJ)": -1.06, "CCSD(T)": -0.91}], "agreement": {"margin": 0.05, "all methods": {"on_each_member's_sign": {"agree": 7, "disagree": 0, "too_close_to_tell": 1}, "on_each_pair's_order": {"agree": 27, "disagree": 1}}, "PBE0-D3(BJ) against ωB97M-V": {"on_each_member's_sign": {"agree": 8, "disagree": 0}, "on_each_pair's_order": {"agree": 28, "disagree": 0}, "mean_difference": -0.00375, "mean_absolute_difference_as_percent_of_the_mean_size": 4.1, "mean_absolute_difference_in_changes_between_members_as_percent_of_their_mean_size": 5.6}, "r²SCAN-D4 against ωB97M-V": {"on_each_member's_sign": {"agree": 8, "disagree": 0}, "on_each_pair's_order": {"agree": 27, "disagree": 1}, "mean_difference": 0.119, "mean_absolute_difference_as_percent_of_the_mean_size": 8.4, "mean_absolute_difference_in_changes_between_members_as_percent_of_their_mean_size": 12.9}, "B2GP-PLYP-D3(BJ) against ωB97M-V": {"on_each_member's_sign": {"agree": 8, "disagree": 0}, "on_each_pair's_order": {"agree": 27, "disagree": 1}, "mean_difference": 0.266, "mean_absolute_difference_as_percent_of_the_mean_size": 13.1, "mean_absolute_difference_in_changes_between_members_as_percent_of_their_mean_size": 9.7}, "CCSD(T) against ωB97M-V": {"on_each_member's_sign": {"agree": 7, "disagree": 0, "too_close_to_tell": 1}, "on_each_pair's_order": {"agree": 27, "disagree": 1}, "mean_difference": 0.229, "mean_absolute_difference_as_percent_of_the_mean_size": 11.2, "mean_absolute_difference_in_changes_between_members_as_percent_of_their_mean_size": 10.0}}}]}